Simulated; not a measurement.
{"formula": "Sc2NiZn16", "space_group": "R3m", "property": "Bader charges", "method": {"name": "r²SCAN, with Bader's analysis of the density", "program": "our DFT code", "known_error": "In our tests on over 100 crystals, our DFT code's and VASP's mean charges of an element differed by 0.01 e in the median, and by about 0.3 e at most, in perchlorates, where our DFT code's match a calculation with all the electrons."}, "notes": ["Sites are numbered by element in the order of the structure's list, and are given only where an element's atoms differ by 0.05 e or more.", "A Bader charge is not an oxidation state: in a salt it's usually smaller, and in an alloy it also counts how the atoms share the space.", "Our own script averages the atoms' charges, and gives any maximum of the density on a bond between two like atoms of a non-metal or metalloid to those atoms.", "Electrons between the atoms, as in an electride, count as an atom's unless the density has a maximum there."], "values": {"mean_charges_e": {"Sc": 1.54, "Ni": -0.4, "Zn": -0.17}, "charges_of_unlike_sites_e": {"Zn1": -0.07, "Zn2": -0.13, "Zn3": -0.18, "Zn4": -0.22, "Zn5": -0.17}, "mean_basin_volumes_Å3": {"Sc": 12.8, "Ni": 14.5, "Zn": 14.9}}, "structure": {"cell": {"a": 8.679, "c": 12.806}, "sites": [["Sc", "3a", 0, 0, 0], ["Sc", "3a", 0, 0, 0.3391], ["Ni", "3a", 0, 0, 0.5664], ["Zn", "3a", 0, 0, 0.7635], ["Zn", "9b", 0.1624, 0.8376, 0.4985], ["Zn", "9b", 0.1649, 0.8351, 0.1493], ["Zn", "9b", 0.173, 0.827, 0.8483], ["Zn", "18c", 0.0384, 0.3714, 0.331]], "relaxed_in": "r²SCAN", "starting_structure": "a calculated one from the Alexandria database"}, "ground_state": {"method": "r²SCAN", "program": "our DFT code", "energy_above_hull_meV_per_atom": 23, "magnetic_order": "none"}, "run_times": {"this_property": ["Our DFT code, r²SCAN single point with Bader charges (19 atoms, 400 k-points): 38 s on 16 vCPUs (AMD EPYC)."]}}